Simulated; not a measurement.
{"formula": "PdS2", "space_group": "Pbca", "property": "relaxed structure and ground state", "method": {"name": "rVV10", "program": "VASP 6.6.1", "in_general": "The crystal is relaxed with density functional theory in VASP, a plane-wave PAW code, using rVV10, a nonlocal van der Waals functional, with spin. DFT starts from a learned potential's guess (PET-MAD or PET-OMat) where that lies near the starting structure, and from the starting structure too where the guess goes far. A few collinear magnetic orders are tried wherever a moment survives, and the relaxation keeps the starting symmetry unless such an order lowers it. All this is at 0 K, for perfectly ordered crystals, without zero-point energy, spin–orbit coupling or a Hubbard U. VASP gives the energies, forces and stresses, and our own optimiser moves the atoms and the cell, with the stress corrected for the finite cutoff."}, "structure": {"cell": {"a": 5.586, "b": 5.662, "c": 7.528}, "sites": [["Pd", "4a", 0, 0, 0], ["S", "8c", 0.1045, 0.1096, 0.4163]], "relaxed_in": "rVV10", "starting_structure": "a measured one from the Crystallography Open Database", "before_relaxation": {"space_group": "Pbca", "cell": {"a": 5.46, "b": 5.541, "c": 7.531}, "sites": [["Pd", "4a", 0, 0, 0], ["S", "8c", 0.107, 0.112, 0.425]]}}, "values": {"volume_Å3_per_atom": 19.84, "density_g_per_cm3": 4.76, "formation_energy_eV_per_atom": -0.298, "band_gap_eV": 0.0, "magnetic_order": "none"}, "measured": ["Measured at an unlisted temperature: a = 5.460 Å, b = 5.541 Å and c = 7.531 Å (Grønvold and Røst, Acta Crystallographica 10, 329, 1957; COD 2310589). The relaxed volume is 4.5% larger. In the measured cell, the relaxed fractional coordinates put every atom within 0.07 Å of its measured place."], "notes_on_the_results": {"notes": ["Relaxed PdS₂: space group Pbca, 12 atoms in the primitive cell, 19.84 Å³ per atom, 4.76 g/cm³", "Neighbours: Pd has 6 S (2 at 2.37, 2 at 2.38 and 2 at 3.25 Å) [PdS₄ square, angles 87 to 93°; 4 more S at 3.49 to 3.56 Å]. S has 1 S at 2.12 Å and 3 Pd (1 at 2.37, 1 at 2.38 and 1 at 3.25 Å). The shortest Pd–Pd distance is 3.98 Å.", "The strongest bonds, judged by their lengths, form layers, and the shortest contact between those is Pd–S at 3.25 Å.", "Formation energy: −0.298 eV per atom, from fcc Pd (space group Fm-3m, ferromagnetic in rVV10, unlike the real metal) and orthorhombic S₈ (space group Fddd).", "Magnetism: no moments. No lower state came from starting with parallel spins.", "Band gap (rVV10): none, as the valence and conduction bands overlap, by at least 0.16 eV. The density of states at the Fermi level, averaged over about 0.1 eV, is 0.11 per eV per atom."]}, "run_times": {"this_calculation": ["VASP, rVV10 single point, 3 runs (12 atoms, light settings): from 43 s (24 k-points, spin-polarised) to 81 s (96 k-points, spin-polarised) on 16 vCPUs, summing to 3.4 min.", "The learned potential PET-OMat, finite-difference Hessian to precondition DFT's relaxation, 3 runs (12 atoms): 10 to 11 s each on 4 vCPUs (AMD EPYC), summing to 31 s.", "VASP, rVV10 relaxation, 3 runs (12 atoms): from 3.7 min (36 k-points, 6 steps) to 5.7 min (200 k-points, 3 steps) on 16 vCPUs, summing to 13 min.", "VASP, rVV10 single point with band energies (12 atoms, 200 k-points, bands at 451 k-points): 8.5 min on 16 vCPUs (AMD EPYC).", "Together these used 6.8 vCPU-hours."]}}